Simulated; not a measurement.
{"material": "Ti₃Pd₅ on SiGe(110)", "family": "metallic compounds on silicon and germanium", "design": {"semiconductor": "SiGe", "face": "(110)", "contact": "Ti3Pd5"}, "name": "Ti₃Pd₅ on SiGe(110)", "semiconductor": "SiGe", "semiconductor_face": "(110)", "contact": "Ti3Pd5", "contact_structure": "relaxed from COD 1522190", "contact_space_group": "P4/mmm", "spin": "none, so any magnetic order is left out", "terminating_element": null, "segregated_element": null, "method": "Periodic cells of alternating semiconductor and contact, each with two interfaces and its own orientation of the contact, which takes the strain. The learned potential PET-MAD chose each cell's endings and arrangement. Our DFT code then relaxed all but the semiconductor's middle in r²SCAN (PAW, 480 eV). A barrier joins r²SCAN's Fermi level to the bulk's HSE06 band edges through the electrostatic potential in that middle, with spin–orbit coupling in the valence edge. It and the interface energy are means of the cell's two interfaces. The interface energy is against the bulk semiconductor and the strained contact, whose strain energy is the learned potential's, at the chemical potentials given, which are in the middle of any range that is left free, and against the pure element for any added atoms. That with no reservoir has each cell at the potentials that favour it least, of those that the two crystals allow. A relaxation has settled once its forces are under 0.12 eV/Å and the next step promises under 0.03 eV, or once they are under 0.35 eV/Å and two steps have gained under 0.03 eV.", "check_against_measurements": {"summary": "This method failed its comparison with measurements on such contacts. Against published barriers of 12 compound contacts on Si and Ge, half of them sputtered nitrides and most with one reading, it was 0.30 eV off (root mean square). The difference between two contacts was 0.36 eV off, which is worse than the 0.26 eV of predicting none, and had the right sign in only 7 of 18 pairs that differ by 0.2 eV or more. Three of the nitrides, including the worst miss, had an amorphous layer at the interface, which the calculation lacks, but it fails without them too. SiGe and interface energies are unchecked. So these values are this method's, and aren't known to be a real contact's.", "properties": {}}, "notes": ["every interface is clean and at 0 K; the search lets the outer 3 to 4 Å of each crystal mix, which for a reactive metal can take up most or all of the contact, as that may be only 11 Å thick", "the search is short and can miss the lowest arrangement, and the barriers have no image lowering or band bending", "the k-mesh is shifted to leave out the zone's centre, so states at a band's very edge aren't sampled; a negative barrier means that the Fermi level lies in the band, and its size is rough", "VASP supplied the band edges' small steps from the k-mesh to the true extrema, and the spin–orbit shift", "SiGe is an ordered crystal, which stands for the alloy with equal parts"], "electron_barrier_eV": 0.63, "hole_barrier_eV": 0.4, "hse06_band_gap_eV": 1.03, "interface_energy_J_per_m2": 0.03, "interface_energy_with_no_reservoir_J_per_m2": 0.42, "values_are": "means over the cells", "cells_without_a_result": 0, "barrier_standard_error_eV": 0.1, "barrier_standard_error_is": "from the 0.14 eV by which such a contact's cells usually scatter", "chemical_potentials_against_the_elements_eV": {"Si": 0.01, "Ge": 0.01, "Ti": -0.86, "Pd": -0.51}, "cells": [{"contact_face": "(001)", "contact_strains_percent": [3.7, -2.3], "area_angstrom2": 65.2, "formula": "Ge39Pd36Si39Ti18", "electron_barrier_eV": 0.65, "hole_barrier_eV": 0.39, "interface_energy_J_per_m2": 0.02, "k_mesh": [4, 4, 1], "largest_force_eV_per_angstrom": 0.041, "relaxation_settled": true, "thickest_mixed_layer_angstrom": 0.0, "contact_atoms": 54, "contact_atoms_over_3.6_angstrom_from_the_semiconductors": 30, "structure_from_the_learned_potential": {"lattice_angstrom": [[3.921, 5.545, 0.0], [-7.841, 5.545, 0.0], [3.272, -0.948, 37.938]], "species": ["Pd", "Pd", "Pd", "Pd", "Pd", "Pd", "Ti", "Ti", "Ti", "Ti", "Ti", "Ti", "Pd", "Pd", "Pd", "Pd", "Pd", "Pd", "Si", "Si", "Ge", "Si", "Ge", "Ge", "Ge", "Si", "Ge", "Ge", "Si", "Si", "Si", "Si", "Ge", "Ge", "Si", "Ge", "Si", "Si", "Si", "Ge", "Ge", "Ge", "Si", "Si", "Si", "Ge", "Ge", "Ge", "Si", "Si", "Si", "Ge", "Ge", "Ge", "Si", "Si", "Si", "Ge", "Ge", "Ge", "Si", "Si", "Si", "Ge", "Ge", "Ge", "Si", "Si", "Si", "Ge", "Ge", "Ge", "Si", "Si", "Si", "Ge", "Ge", "Ge", "Ge", "Si", "Ge", "Ge", "Si", "Si", "Si", "Si", "Ge", "Ge", "Si", "Ge", "Ge", "Ge", "Si", "Ge", "Si", "Si", "Pd", "Pd", "Pd", "Pd", "Pd", "Pd", "Ti", "Ti", "Ti", "Ti", "Ti", "Ti", "Pd", "Pd", "Pd", "Pd", "Pd", "Pd", "Pd", "Pd", "Pd", "Pd", "Pd", "Pd", "Ti", "Ti", "Ti", "Ti", "Ti", "Ti", "Pd", "Pd", "Pd", "Pd", "Pd", "Pd"], "cartesian_positions_angstrom": [[-0.012, 7.524, -16.136], [-1.88, 4.886, -16.134], [-4.678, 6.742, -15.946], [2.757, 5.661, -15.947], [-2.7, 9.547, -15.926], [0.805, 2.901, -15.907], [-1.661, 2.532, -14.991], [-4.155, 4.323, -14.965], [-2.318, 7.18, -14.905], [0.408, 5.242, -14.872], [-6.836, 6.216, -14.433], [-4.854, 8.987, -14.308], [-1.837, 4.993, -13.317], [-0.101, 7.405, -13.312], [2.391, 6.138, -13.259], [-4.303, 6.318, -13.243], [-2.074, 9.427, -13.204], [0.146, 2.948, -13.175], [-2.327, 7.276, -12.177], [-5.678, 7.888, -12.036], [0.412, 5.113, -12.054], [-1.957, 2.66, -12.0], [-4.152, 9.971, -11.93], [-3.914, 4.237, -11.856], [-5.852, 6.867, -9.845], [3.875, 5.586, -9.834], [-2.027, 6.827, -9.812], [-1.901, 1.582, -9.78], [0.09, 5.702, -9.758], [-3.951, 5.398, -9.729], [-5.873, 8.297, -7.898], [-2.007, 8.285, -7.888], [-3.936, 9.709, -7.884], [0.061, 4.204, -7.863], [-1.911, 2.85, -7.795], [-3.949, 4.088, -7.771], [-3.943, 5.541, -5.87], [-7.836, 5.531, -5.897], [0.023, 5.568, -5.885], [-1.975, 6.92, -5.899], [-5.889, 6.941, -5.899], [1.992, 6.943, -5.88], [-1.96, 8.317, -3.921], [-5.881, 8.317, -3.921], [-1.96, 2.772, -3.921], [-3.921, 4.158, -3.921], [-3.921, 9.703, -3.921], [0.0, 4.158, -3.921], [-3.921, 5.545, -1.96], [0.0, 0.0, -1.96], [0.0, 5.545, -1.96], [-1.96, 6.931, -1.96], [-5.881, 6.931, -1.96], [1.96, 6.931, -1.96], [-1.96, 8.317, 0.0], [-5.881, 8.317, 0.0], [-1.96, 2.772, 0.0], [-3.921, 4.158, 0.0], [-3.921, 9.703, 0.0], [0.0, 4.158, 0.0], [-3.921, 5.545, 1.96], [-7.841, 5.545, 1.96], [0.0, 5.545, 1.96], [-1.96, 6.931, 1.96], [-5.881, 6.931, 1.96], [1.96, 6.931, 1.96], [-1.96, 8.317, 3.921], [1.96, 2.772, 3.921], [-1.96, 2.772, 3.921], [-3.921, 4.158, 3.921], [-3.921, 9.703, 3.921], [0.0, 4.158, 3.921], [-3.904, 5.566, 5.885], [-7.869, 5.539, 5.87], [0.0, 5.528, 5.897], [-1.934, 6.94, 5.878], [-5.902, 6.918, 5.899], [1.947, 6.938, 5.898], [-3.96, 9.625, 7.769], [-1.921, 8.389, 7.793], [-3.869, 4.197, 7.859], [-0.027, 4.16, 7.883], [1.902, 2.736, 7.888], [-1.962, 2.746, 7.897], [-3.961, 10.931, 9.728], [-3.845, 5.694, 9.752], [-1.914, 7.118, 9.778], [-5.961, 6.819, 9.81], [-0.058, 5.578, 9.836], [1.979, 6.856, 9.841], [-3.927, 9.772, 11.858], [-0.238, 4.411, 11.929], [-1.964, 8.193, 11.999], [-3.519, 5.105, 12.045], [-1.762, 2.33, 12.031], [-6.256, 7.26, 12.178], [-3.776, 2.939, 13.174], [1.835, 3.869, 13.211], [-0.392, 0.761, 13.249], [-1.536, 6.122, 13.255], [-4.027, 7.395, 13.305], [-5.764, 4.982, 13.312], [-0.935, 3.425, 14.315], [0.999, 6.204, 14.438], [-3.521, 5.229, 14.86], [-6.245, 7.164, 14.916], [-4.161, 9.852, 14.969], [-1.668, 8.062, 14.983], [-3.114, 2.891, 15.908], [1.224, 3.988, 15.929], [-1.172, 5.633, 15.945], [-0.761, 1.172, 15.95], [-5.811, 4.87, 16.132], [-3.941, 7.513, 16.135], [-1.522, 7.992, 17.584], [0.998, 6.208, 17.628], [-4.288, 9.933, 17.6], [-3.453, 5.181, 17.592], [-0.936, 3.398, 17.638], [-6.309, 7.209, 17.618], [-1.281, 5.717, 18.963], [1.336, 3.906, 18.993], [-3.887, 7.551, 18.929], [-3.235, 2.959, 18.973], [-0.648, 1.091, 18.996], [-5.831, 4.805, 18.94], [-1.614, 8.034, 20.3], [0.89, 6.274, 20.343], [-4.09, 9.786, 20.321], [-3.578, 5.284, 20.307], [-1.012, 3.455, 20.356], [-6.093, 7.065, 20.334]]}, "structure_relaxed_in_r2scan": {"lattice_angstrom": [[3.921, 5.545, 0.0], [-7.841, 5.545, 0.0], [3.27, -0.943, 37.933]], "species": ["Pd", "Pd", "Pd", "Pd", "Pd", "Pd", "Ti", "Ti", "Ti", "Ti", "Ti", "Ti", "Pd", "Pd", "Pd", "Pd", "Pd", "Pd", "Si", "Si", "Ge", "Si", "Ge", "Ge", "Ge", "Si", "Ge", "Ge", "Si", "Si", "Si", "Si", "Ge", "Ge", "Si", "Ge", "Si", "Si", "Si", "Ge", "Ge", "Ge", "Si", "Si", "Si", "Ge", "Ge", "Ge", "Si", "Si", "Si", "Ge", "Ge", "Ge", "Si", "Si", "Si", "Ge", "Ge", "Ge", "Si", "Si", "Si", "Ge", "Ge", "Ge", "Si", "Si", "Si", "Ge", "Ge", "Ge", "Si", "Si", "Si", "Ge", "Ge", "Ge", "Ge", "Si", "Ge", "Ge", "Si", "Si", "Si", "Si", "Ge", "Ge", "Si", "Ge", "Ge", "Ge", "Si", "Ge", "Si", "Si", "Pd", "Pd", "Pd", "Pd", "Pd", "Pd", "Ti", "Ti", "Ti", "Ti", "Ti", "Ti", "Pd", "Pd", "Pd", "Pd", "Pd", "Pd", "Pd", "Pd", "Pd", "Pd", "Pd", "Pd", "Ti", "Ti", "Ti", "Ti", "Ti", "Ti", "Pd", "Pd", "Pd", "Pd", "Pd", "Pd"], "cartesian_positions_angstrom": [[-0.002, 7.511, -16.137], [-1.888, 4.887, -16.136], [-4.65, 6.741, -15.951], [2.724, 5.677, -15.955], [-2.701, 9.516, -15.919], [0.782, 2.916, -15.909], [-1.66, 2.539, -14.979], [-4.168, 4.32, -14.953], [-2.322, 7.177, -14.891], [0.409, 5.237, -14.848], [-6.838, 6.217, -14.449], [-4.853, 8.987, -14.227], [-1.846, 4.976, -13.322], [-0.088, 7.424, -13.308], [2.399, 6.13, -13.255], [-4.307, 6.316, -13.243], [-2.098, 9.422, -13.196], [0.16, 2.95, -13.152], [-2.294, 7.254, -12.177], [-5.684, 7.857, -12.016], [0.374, 5.147, -12.061], [-1.957, 2.648, -11.994], [-4.16, 9.984, -11.906], [-3.915, 4.228, -11.858], [-5.85, 6.875, -9.816], [3.876, 5.583, -9.798], [-2.033, 6.822, -9.804], [-1.904, 1.585, -9.771], [0.086, 5.702, -9.747], [-3.95, 5.391, -9.717], [-5.875, 8.308, -7.87], [-2.008, 8.28, -7.873], [-3.931, 9.707, -7.856], [0.056, 4.208, -7.853], [-1.913, 2.851, -7.781], [-3.956, 4.084, -7.762], [-3.944, 5.536, -5.866], [-7.837, 5.537, -5.885], [0.022, 5.569, -5.882], [-1.976, 6.916, -5.894], [-5.886, 6.938, -5.891], [1.99, 6.947, -5.874], [-1.96, 8.317, -3.921], [-5.881, 8.317, -3.921], [-1.96, 2.772, -3.921], [-3.921, 4.158, -3.921], [-3.921, 9.703, -3.921], [0.0, 4.158, -3.921], [-3.921, 5.545, -1.96], [0.0, 0.0, -1.96], [0.0, 5.545, -1.96], [-1.96, 6.931, -1.96], [-5.881, 6.931, -1.96], [1.96, 6.931, -1.96], [-1.96, 8.317, 0.0], [-5.881, 8.317, 0.0], [-1.96, 2.772, 0.0], [-3.921, 4.158, 0.0], [-3.921, 9.703, 0.0], [0.0, 4.158, 0.0], [-3.921, 5.545, 1.96], [-7.841, 5.545, 1.96], [0.0, 5.545, 1.96], [-1.96, 6.931, 1.96], [-5.881, 6.931, 1.96], [1.96, 6.931, 1.96], [-1.96, 8.317, 3.921], [1.96, 2.772, 3.921], [-1.96, 2.772, 3.921], [-3.921, 4.158, 3.921], [-3.921, 9.703, 3.921], [0.0, 4.158, 3.921], [-3.902, 5.566, 5.883], [-7.867, 5.533, 5.868], [0.001, 5.536, 5.886], [-1.934, 6.945, 5.874], [-5.9, 6.914, 5.894], [1.953, 6.937, 5.891], [-3.961, 9.624, 7.763], [-1.917, 8.391, 7.783], [-3.868, 4.204, 7.853], [-0.014, 4.159, 7.857], [1.908, 2.73, 7.875], [-1.957, 2.759, 7.872], [-3.955, 10.928, 9.72], [-3.84, 5.695, 9.748], [-1.908, 7.122, 9.772], [-5.959, 6.816, 9.807], [-0.048, 5.576, 9.801], [1.988, 6.869, 9.817], [-3.918, 9.761, 11.861], [-0.243, 4.43, 11.907], [-1.959, 8.181, 11.995], [-3.551, 5.135, 12.06], [-1.765, 2.306, 12.018], [-6.219, 7.243, 12.182], [-3.763, 2.94, 13.154], [1.819, 3.867, 13.197], [-0.391, 0.76, 13.244], [-1.527, 6.119, 13.257], [-4.013, 7.413, 13.31], [-5.77, 4.966, 13.324], [-0.93, 3.43, 14.231], [0.999, 6.207, 14.448], [-3.516, 5.226, 14.848], [-6.247, 7.166, 14.897], [-4.169, 9.852, 14.955], [-1.661, 8.07, 14.98], [-3.125, 2.903, 15.907], [1.235, 3.959, 15.925], [-1.192, 5.647, 15.954], [-0.725, 1.166, 15.957], [-5.828, 4.88, 16.14], [-3.938, 7.511, 16.138], [-1.539, 8.005, 17.568], [0.999, 6.202, 17.618], [-4.285, 9.918, 17.593], [-3.471, 5.184, 17.581], [-0.944, 3.408, 17.643], [-6.297, 7.214, 17.611], [-1.283, 5.723, 18.968], [1.334, 3.914, 18.993], [-3.891, 7.546, 18.939], [-3.238, 2.961, 18.97], [-0.648, 1.091, 18.989], [-5.834, 4.814, 18.948], [-1.614, 8.04, 20.296], [0.904, 6.278, 20.352], [-4.107, 9.787, 20.324], [-3.569, 5.268, 20.317], [-1.011, 3.445, 20.374], [-6.111, 7.082, 20.338]]}}, {"contact_face": "(001)", "contact_strains_percent": [6.0, -4.4], "area_angstrom2": 87.0, "formula": "Ge52Pd48Si52Ti24", "electron_barrier_eV": 0.62, "hole_barrier_eV": 0.41, "interface_energy_J_per_m2": 0.05, "k_mesh": [4, 2, 1], "largest_force_eV_per_angstrom": 0.076, "relaxation_settled": true, "thickest_mixed_layer_angstrom": 0.0, "contact_atoms": 72, "contact_atoms_over_3.6_angstrom_from_the_semiconductors": 40, "structure_from_the_learned_potential": {"lattice_angstrom": [[3.921, 5.545, 0.0], [-11.762, 5.545, 0.0], [4.868, -4.12, 37.993]], "species": ["Pd", "Pd", "Pd", "Pd", "Pd", "Pd", "Pd", "Pd", "Ti", "Ti", "Ti", "Ti", "Ti", "Ti", "Ti", "Ti", "Pd", "Pd", "Pd", "Pd", "Pd", "Pd", "Pd", "Pd", "Si", "Si", "Si", "Ge", "Ge", "Si", "Ge", "Ge", "Ge", "Ge", "Si", "Ge", "Si", "Ge", "Si", "Si", "Si", "Si", "Ge", "Ge", "Si", "Ge", "Si", "Ge", "Si", "Si", "Si", "Si", "Ge", "Ge", "Ge", "Ge", "Si", "Si", "Si", "Si", "Ge", "Ge", "Ge", "Ge", "Si", "Si", "Si", "Si", "Ge", "Ge", "Ge", "Ge", "Si", "Si", "Si", "Si", "Ge", "Ge", "Ge", "Ge", "Si", "Si", "Si", "Si", "Ge", "Ge", "Ge", "Ge", "Si", "Si", "Si", "Si", "Ge", "Ge", "Ge", "Ge", "Si", "Si", "Si", "Si", "Ge", "Ge", "Ge", "Ge", "Ge", "Si", "Ge", "Si", "Ge", "Ge", "Si", "Si", "Si", "Ge", "Si", "Si", "Ge", "Si", "Ge", "Ge", "Ge", "Si", "Ge", "Ge", "Ge", "Si", "Si", "Si", "Pd", "Pd", "Pd", "Pd", "Pd", "Pd", "Pd", "Pd", "Ti", "Ti", "Ti", "Ti", "Ti", "Ti", "Ti", "Ti", "Pd", "Pd", "Pd", "Pd", "Pd", "Pd", "Pd", "Pd", "Pd", "Pd", "Pd", "Pd", "Pd", "Pd", "Pd", "Pd", "Ti", "Ti", "Ti", "Ti", "Ti", "Ti", "Ti", "Ti", "Pd", "Pd", "Pd", "Pd", "Pd", "Pd", "Pd", "Pd"], "cartesian_positions_angstrom": [[-4.146, 7.011, -16.145], [-1.67, 5.294, -16.15], [-6.116, 4.695, -16.15], [-3.631, 2.148, -16.118], [-8.647, 6.443, -15.974], [2.816, 5.79, -15.938], [-6.691, 9.518, -15.882], [0.922, 2.939, -15.842], [-1.499, 2.784, -14.968], [-8.202, 3.988, -14.936], [-1.975, 7.617, -14.945], [-6.398, 6.992, -14.89], [-3.86, 4.705, -14.92], [0.557, 5.41, -14.832], [-10.748, 6.208, -14.383], [-8.763, 8.973, -14.288], [-1.708, 5.446, -13.349], [-4.146, 6.889, -13.332], [-1.436, 0.764, -13.232], [-8.312, 6.12, -13.23], [-5.887, 4.583, -13.28], [-3.902, 2.245, -13.258], [-6.05, 9.208, -13.165], [0.223, 3.124, -13.123], [-6.332, 7.041, -12.181], [-2.188, 7.841, -12.129], [-9.555, 7.838, -12.046], [0.486, 5.324, -12.056], [-8.092, 10.004, -11.941], [-1.818, 2.806, -11.927], [-3.696, 4.566, -11.968], [-7.96, 4.066, -11.785], [-9.764, 6.854, -9.84], [-1.977, 6.996, -9.832], [3.868, 5.602, -9.833], [-5.966, 6.723, -9.805], [0.104, 5.806, -9.752], [-1.867, 1.652, -9.74], [-3.89, 5.52, -9.768], [-7.908, 5.328, -9.704], [-5.949, 8.238, -7.906], [-9.796, 8.308, -7.912], [0.082, 4.254, -7.884], [-7.852, 9.704, -7.895], [-1.958, 8.317, -7.838], [-3.913, 4.161, -7.805], [-1.887, 2.906, -7.764], [-7.897, 4.038, -7.748], [-7.88, 5.526, -5.87], [-3.932, 5.566, -5.868], [0.009, -0.014, -5.902], [0.047, 5.574, -5.878], [-5.92, 6.914, -5.894], [-1.942, 6.922, -5.883], [-9.813, 6.947, -5.909], [-1.915, 1.416, -5.879], [-5.881, 8.317, -3.921], [-5.881, 2.772, -3.921], [1.96, 2.772, -3.921], [-1.96, 2.772, -3.921], [-7.841, 4.158, -3.921], [-3.921, 4.158, -3.921], [-7.841, 9.703, -3.921], [0.0, 4.158, -3.921], [-7.841, 5.545, -1.96], [-3.921, 5.545, -1.96], [0.0, 0.0, -1.96], [0.0, 5.545, -1.96], [-5.881, 6.931, -1.96], [-1.96, 6.931, -1.96], [-9.802, 6.931, -1.96], [-1.96, 1.386, -1.96], [-5.881, 8.317, 0.0], [-5.881, 2.772, 0.0], [1.96, 2.772, 0.0], [-1.96, 2.772, 0.0], [-7.841, 4.158, 0.0], [-3.921, 4.158, 0.0], [-7.841, 9.703, 0.0], [0.0, 4.158, 0.0], [-7.841, 5.545, 1.96], [-3.921, 5.545, 1.96], [0.0, 0.0, 1.96], [0.0, 5.545, 1.96], [-5.881, 6.931, 1.96], [-1.96, 6.931, 1.96], [-9.802, 6.931, 1.96], [-1.96, 1.386, 1.96], [-5.881, 8.317, 3.921], [-5.881, 2.772, 3.921], [1.96, 2.772, 3.921], [-1.96, 2.772, 3.921], [-7.841, 4.158, 3.921], [-3.921, 4.158, 3.921], [-7.841, 9.703, 3.921], [0.0, 4.158, 3.921], [-7.885, 5.523, 5.872], [-3.937, 5.562, 5.873], [0.005, -0.02, 5.909], [0.041, 5.571, 5.882], [-5.925, 6.911, 5.894], [-1.948, 6.919, 5.884], [-9.818, 6.942, 5.908], [-1.919, 1.411, 5.879], [-7.907, 4.03, 7.747], [-1.896, 2.895, 7.768], [-3.92, 4.151, 7.808], [-1.967, 8.311, 7.841], [-7.865, 9.694, 7.902], [0.07, 4.247, 7.886], [-9.809, 8.3, 7.912], [-5.959, 8.232, 7.908], [-7.918, 5.32, 9.701], [-1.882, 1.638, 9.745], [-3.896, 5.505, 9.775], [0.088, 5.794, 9.76], [-5.972, 6.707, 9.803], [3.856, 5.591, 9.842], [-1.99, 6.99, 9.838], [-9.777, 6.844, 9.841], [-7.978, 4.065, 11.787], [-1.832, 2.785, 11.933], [-3.7, 4.557, 11.983], [-8.115, 9.998, 11.956], [0.466, 5.311, 12.067], [-9.571, 7.836, 12.044], [-2.201, 7.835, 12.137], [-6.338, 7.019, 12.178], [0.205, 3.108, 13.138], [-6.069, 9.192, 13.16], [-3.91, 2.246, 13.278], [-5.901, 4.584, 13.272], [-8.328, 6.117, 13.23], [-1.461, 0.747, 13.249], [-4.158, 6.89, 13.349], [-1.72, 5.46, 13.355], [-8.806, 8.956, 14.307], [-10.777, 6.182, 14.373], [0.541, 5.38, 14.851], [-3.876, 4.714, 14.93], [-6.409, 6.984, 14.89], [-1.991, 7.636, 14.951], [-8.236, 4.0, 14.945], [-1.544, 2.805, 14.967], [0.87, 2.876, 15.861], [-6.738, 9.493, 15.866], [2.79, 5.863, 15.968], [-8.674, 6.492, 15.959], [-6.128, 4.682, 16.135], [-3.64, 2.098, 16.156], [-1.7, 5.324, 16.154], [-4.166, 7.018, 16.172], [0.6, 5.199, 17.62], [-1.999, 7.8, 17.643], [-8.406, 4.052, 17.612], [-10.772, 6.172, 17.666], [-1.389, 2.818, 17.621], [-3.852, 4.534, 17.654], [-6.473, 7.11, 17.62], [-8.82, 8.951, 17.609], [-3.665, 2.295, 19.048], [-6.106, 4.503, 18.971], [-8.565, 6.544, 18.988], [0.743, 2.976, 19.037], [-1.716, 5.257, 18.969], [-4.17, 7.21, 19.007], [-6.625, 9.293, 19.014], [2.686, 5.906, 18.954], [0.43, 5.387, 20.382], [-2.003, 7.701, 20.344], [-8.235, 4.141, 20.383], [-10.73, 5.977, 20.362], [-1.58, 3.025, 20.379], [-3.909, 4.793, 20.382], [-6.272, 6.704, 20.372], [-8.873, 9.206, 20.341]]}, "structure_relaxed_in_r2scan": {"lattice_angstrom": [[3.921, 5.545, 0.0], [-11.762, 5.545, 0.0], [4.863, -4.115, 37.941]], "species": ["Pd", "Pd", "Pd", "Pd", "Pd", "Pd", "Pd", "Pd", "Ti", "Ti", "Ti", "Ti", "Ti", "Ti", "Ti", "Ti", "Pd", "Pd", "Pd", "Pd", "Pd", "Pd", "Pd", "Pd", "Si", "Si", "Si", "Ge", "Ge", "Si", "Ge", "Ge", "Ge", "Ge", "Si", "Ge", "Si", "Ge", "Si", "Si", "Si", "Si", "Ge", "Ge", "Si", "Ge", "Si", "Ge", "Si", "Si", "Si", "Si", "Ge", "Ge", "Ge", "Ge", "Si", "Si", "Si", "Si", "Ge", "Ge", "Ge", "Ge", "Si", "Si", "Si", "Si", "Ge", "Ge", "Ge", "Ge", "Si", "Si", "Si", "Si", "Ge", "Ge", "Ge", "Ge", "Si", "Si", "Si", "Si", "Ge", "Ge", "Ge", "Ge", "Si", "Si", "Si", "Si", "Ge", "Ge", "Ge", "Ge", "Si", "Si", "Si", "Si", "Ge", "Ge", "Ge", "Ge", "Ge", "Si", "Ge", "Si", "Ge", "Ge", "Si", "Si", "Si", "Ge", "Si", "Si", "Ge", "Si", "Ge", "Ge", "Ge", "Si", "Ge", "Ge", "Ge", "Si", "Si", "Si", "Pd", "Pd", "Pd", "Pd", "Pd", "Pd", "Pd", "Pd", "Ti", "Ti", "Ti", "Ti", "Ti", "Ti", "Ti", "Ti", "Pd", "Pd", "Pd", "Pd", "Pd", "Pd", "Pd", "Pd", "Pd", "Pd", "Pd", "Pd", "Pd", "Pd", "Pd", "Pd", "Ti", "Ti", "Ti", "Ti", "Ti", "Ti", "Ti", "Ti", "Pd", "Pd", "Pd", "Pd", "Pd", "Pd", "Pd", "Pd"], "cartesian_positions_angstrom": [[-4.144, 6.985, -16.143], [-1.68, 5.303, -16.144], [-6.13, 4.705, -16.135], [-3.619, 2.148, -16.098], [-8.615, 6.403, -15.977], [2.796, 5.8, -15.938], [-6.689, 9.506, -15.869], [0.922, 2.986, -15.822], [-1.49, 2.797, -14.944], [-8.207, 3.967, -14.902], [-1.963, 7.621, -14.947], [-6.401, 7.006, -14.888], [-3.878, 4.698, -14.897], [0.557, 5.415, -14.817], [-10.748, 6.219, -14.428], [-8.756, 8.983, -14.231], [-1.72, 5.404, -13.346], [-4.128, 6.946, -13.313], [-1.391, 0.739, -13.232], [-8.354, 6.144, -13.233], [-5.921, 4.687, -13.264], [-3.868, 2.158, -13.236], [-6.076, 9.239, -13.152], [0.233, 3.103, -13.092], [-6.331, 7.049, -12.198], [-2.156, 7.899, -12.146], [-9.566, 7.819, -12.02], [0.483, 5.328, -12.068], [-8.122, 9.994, -11.903], [-1.836, 2.777, -11.92], [-3.712, 4.504, -11.985], [-7.954, 4.073, -11.792], [-9.762, 6.853, -9.816], [-1.985, 7.004, -9.852], [3.866, 5.587, -9.798], [-5.962, 6.717, -9.817], [0.093, 5.799, -9.753], [-1.875, 1.637, -9.731], [-3.889, 5.505, -9.785], [-7.898, 5.328, -9.693], [-5.938, 8.229, -7.9], [-9.802, 8.312, -7.884], [0.069, 4.253, -7.878], [-7.847, 9.691, -7.87], [-1.962, 8.313, -7.839], [-3.916, 4.16, -7.814], [-1.893, 2.895, -7.754], [-7.897, 4.041, -7.741], [-7.877, 5.522, -5.868], [-3.931, 5.556, -5.875], [0.008, -0.016, -5.894], [0.041, 5.573, -5.88], [-5.918, 6.909, -5.893], [-1.946, 6.924, -5.886], [-9.812, 6.942, -5.898], [-1.919, 1.413, -5.874], [-5.881, 8.317, -3.921], [-5.881, 2.772, -3.921], [1.96, 2.772, -3.921], [-1.96, 2.772, -3.921], [-7.841, 4.158, -3.921], [-3.921, 4.158, -3.921], [-7.841, 9.703, -3.921], [0.0, 4.158, -3.921], [-7.841, 5.545, -1.96], [-3.921, 5.545, -1.96], [0.0, 0.0, -1.96], [0.0, 5.545, -1.96], [-5.881, 6.931, -1.96], [-1.96, 6.931, -1.96], [-9.802, 6.931, -1.96], [-1.96, 1.386, -1.96], [-5.881, 8.317, 0.0], [-5.881, 2.772, 0.0], [1.96, 2.772, 0.0], [-1.96, 2.772, 0.0], [-7.841, 4.158, 0.0], [-3.921, 4.158, 0.0], [-7.841, 9.703, 0.0], [0.0, 4.158, 0.0], [-7.841, 5.545, 1.96], [-3.921, 5.545, 1.96], [0.0, 0.0, 1.96], [0.0, 5.545, 1.96], [-5.881, 6.931, 1.96], [-1.96, 6.931, 1.96], [-9.802, 6.931, 1.96], [-1.96, 1.386, 1.96], [-5.881, 8.317, 3.921], [-5.881, 2.772, 3.921], [1.96, 2.772, 3.921], [-1.96, 2.772, 3.921], [-7.841, 4.158, 3.921], [-3.921, 4.158, 3.921], [-7.841, 9.703, 3.921], [0.0, 4.158, 3.921], [-7.88, 5.519, 5.87], [-3.933, 5.552, 5.879], [0.005, -0.019, 5.897], [0.037, 5.569, 5.885], [-5.92, 6.906, 5.894], [-1.948, 6.922, 5.887], [-9.814, 6.94, 5.899], [-1.922, 1.41, 5.875], [-7.902, 4.036, 7.744], [-1.899, 2.886, 7.761], [-3.919, 4.155, 7.82], [-1.966, 8.308, 7.843], [-7.852, 9.687, 7.877], [0.063, 4.247, 7.884], [-9.807, 8.307, 7.886], [-5.943, 8.223, 7.902], [-7.904, 5.32, 9.698], [-1.884, 1.624, 9.738], [-3.891, 5.496, 9.797], [0.086, 5.784, 9.77], [-5.965, 6.705, 9.815], [3.86, 5.58, 9.81], [-1.988, 6.997, 9.855], [-9.768, 6.848, 9.818], [-7.958, 4.062, 11.799], [-1.845, 2.755, 11.929], [-3.707, 4.5, 12.007], [-8.138, 9.998, 11.925], [0.46, 5.31, 12.093], [-9.58, 7.824, 12.016], [-2.157, 7.89, 12.146], [-6.338, 7.031, 12.193], [0.213, 3.079, 13.122], [-6.087, 9.222, 13.14], [-3.876, 2.16, 13.266], [-5.923, 4.682, 13.268], [-8.367, 6.14, 13.229], [-1.421, 0.726, 13.258], [-4.139, 6.964, 13.329], [-1.736, 5.434, 13.366], [-8.809, 8.956, 14.247], [-10.78, 6.18, 14.416], [0.546, 5.372, 14.85], [-3.885, 4.724, 14.929], [-6.41, 6.983, 14.885], [-1.969, 7.658, 14.952], [-8.25, 4.003, 14.921], [-1.539, 2.834, 14.956], [0.866, 2.891, 15.859], [-6.747, 9.443, 15.843], [2.772, 5.909, 15.978], [-8.648, 6.502, 15.957], [-6.14, 4.679, 16.127], [-3.629, 2.088, 16.149], [-1.698, 5.359, 16.164], [-4.157, 7.022, 16.167], [0.614, 5.175, 17.599], [-1.999, 7.824, 17.613], [-8.411, 4.063, 17.59], [-10.761, 6.112, 17.65], [-1.405, 2.84, 17.603], [-3.848, 4.53, 17.614], [-6.474, 7.112, 17.597], [-8.819, 8.982, 17.602], [-3.669, 2.278, 19.009], [-6.102, 4.527, 18.947], [-8.573, 6.545, 18.973], [0.735, 2.949, 19.01], [-1.708, 5.292, 18.955], [-4.162, 7.221, 18.982], [-6.627, 9.281, 19.005], [2.685, 5.941, 18.956], [0.437, 5.369, 20.362], [-1.997, 7.728, 20.324], [-8.235, 4.139, 20.362], [-10.737, 5.961, 20.357], [-1.592, 3.059, 20.36], [-3.91, 4.78, 20.351], [-6.276, 6.714, 20.346], [-8.878, 9.22, 20.336]]}}], "notes_on_the_results": {"notes": ["the search could add or remove atoms at the chemical potentials given, as if from a reservoir, and the interface energy includes what that gained; had the two crystals been their only source, with pure elements left over, the same cells would give 0.42 J/m², or less if those elements reacted in turn"]}, "run_times": ["structure search with the learned potential PET-MAD, 2 runs (132 to 176 atoms): 796 to 1,514 s each on 16 vCPUs (AMD EPYC).", "r²SCAN relaxation in our DFT code, 2 runs (132 to 176 atoms): 137 to 531 s each on 16 vCPUs (AMD EPYC, Intel Xeon).", "r²SCAN single point in our DFT code (132 atoms): 1,146 s on 16 vCPUs (AMD EPYC).", "r²SCAN single point in our DFT code (176 atoms): 197 s on 16 vCPUs (AMD EPYC)."]}